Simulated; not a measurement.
{"formula": "K2MgPd3F12", "space_group": "C2/m", "property": "magnetic ground state among collinear orders", "method": {"name": "r²SCAN", "program": "dft", "known_error": "On oxides and halides that come out as metals without a U in our tests, it told rightly whether a magnet has a net moment or is an antiferromagnet in 25 of 44, and gave moments to 32 of 38 that have no magnetic order. Its competing phases and elements may have used any of our builds. Put on one zero, their energies agreed within 0.13 meV per atom in nine of ten, but about one magnetic run in fifty ended in another state."}, "notes": ["The moments are spins alone, and a site's is that within a sphere whose radius is about 0.4 of its atom's shortest bond.", "A label such as Pd2 counts that element's sites, in the structure's order.", "Without a U, r²SCAN can turn an insulating oxide or halide with moments into a metal.", "r²SCAN can give a metal moments that are too large, or that the real one lacks, and can choose the wrong order."], "caution": "Some of these results are doubtful; see the notes after them.", "values": {"magnetic_order": "antiferromagnetic", "kind_of_order_is_decided_in_this_method": false, "net_moment_μB_per_formula_unit": 0.0, "site_moments_μB": {"Pd2": [0.96, -0.96], "Pd1": [0.51, -0.51], "F2": [0.06, -0.06], "F3": [0.04, -0.04]}, "list_of_orders": [{"order": "parallel spins", "energy_meV_per_magnetic_atom": 0}, {"order": "spins opposed in none of the Pd–Pd pairs at 3.78 Å and all at 6.43 Å", "energy_meV_per_magnetic_atom": 3.0}, {"order": "spins opposed in 1/3 of the Pd–Pd pairs at 3.78 Å and 1/6 at 6.43 Å", "energy_meV_per_magnetic_atom": 32}, {"order": "spins opposed in 1/3 of the Pd–Pd pairs at 3.78 Å and 1/3 at 6.43 Å", "energy_meV_per_magnetic_atom": 36}, {"order": "the ground state's order (spins opposed in 2/3 of the Pd–Pd pairs at 3.78 Å and 1/3 at 6.43 Å)", "energy_meV_per_magnetic_atom": 43}]}, "structure": {"cell": {"a": 12.742, "b": 7.479, "c": 7.426, "beta": 121.97}, "sites": [["K", "4i", 0.328, 0, 0.6686], ["Mg", "2a", 0, 0, 0], ["Pd", "2c", 0, 0, 0.5], ["Pd", "4e", 0.25, 0.25, 0], ["F", "4i", 0.0577, 0, 0.3071], ["F", "4i", 0.3244, 0, 0.0578], ["F", "8j", 0.1224, 0.1914, 0.0779], ["F", "8j", 0.137, 0.1891, 0.6667]], "relaxed_in": "r²SCAN", "starting_structure": "a calculated one from the Alexandria database"}, "ground_state": {"method": "r²SCAN", "program": "dft", "energy_above_hull_meV_per_atom": 73}, "notes_on_the_results": {"notes": ["By their coarse meshes of k-points, the list's energies can be several meV off.", "The crystal's relaxation began in space group R-3m with 18 atoms in the primitive cell, and didn't keep that symmetry.", "The magnetic order is undecided, since the lowest states are too close to rank with confidence. One of them has a net moment of 2.0 μB per formula unit, and the values are for another. Spins are parallel out to 3.74 Å, and opposed in all of the Pd1–Pd2 pairs at 3.86 Å.", "This is the lowest state found from nine collinear starts. The list's distances and energies, per Pd, are from rougher runs with fewer k-points, on the structure relaxed from parallel spins. With the two compared states relaxed and with the full k-points, this state lies 49 meV per Pd below parallel spins. The list leaves out further states, from +43 up.", "This order ends lower than in the list, after a relaxation that strains the crystal by up to 3.2% and shifts atoms by up to 0.13 Å."]}}